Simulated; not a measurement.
{"formula": "C34H22N2S6", "space_group": "P-1", "property": "spin–orbit splittings at the band edges", "method": {"name": "r²SCAN with spin–orbit coupling", "program": "dft", "known_error": "In our tests on 11 semiconductors with no atom heavier than tellurium, r²SCAN's split-off energies were typically 5% under the measured ones (in Carrier and Wei, arXiv:cond-mat/0403409), while its gaps are usually too narrow, and its spin splittings have had only one test against measurement (Sakano et al., arXiv:1205.3005)."}, "notes": ["The bands, and so the gap, were made self-consistent with spin–orbit coupling, with no atom moved.", "The crystal has an inversion, which with time reversal keeps every level twofold, so no band's spins are split.", "Coordinates of k are in the reciprocal axes of the conventional cell."], "caution": "The crystal's structure or ground state is in some doubt; see the notes after the results.", "values": {"r²SCAN_gap_without_the_coupling_eV": 0.55, "r²SCAN_gap_with_the_coupling_eV": 0.55, "valence_top_at": "zone-boundary point k = (0.5, 0, 0.5)", "conduction_bottom_at": "near k = (0, 0.25, 0)", "valence_spin_splitting_meV": 0, "valence_spin_splitting_coefficient_α_eV_Å": 0, "conduction_spin_splitting_meV": 0, "conduction_spin_splitting_coefficient_α_eV_Å": 0}, "structure": {"cell": {"a": 7.054, "b": 9.353, "c": 11.448, "alpha": 67.94, "beta": 74.75, "gamma": 77.1}, "sites": [["C", "2i", 0.0393, 0.4874, 0.3314], ["C", "2i", 0.0393, 0.9938, 0.3736], ["C", "2i", 0.0517, 0.0811, 0.7847], ["C", "2i", 0.0635, 0.5178, 0.4412], ["C", "2i", 0.0784, 0.9877, 0.2474], ["C", "2i", 0.1143, 0.6509, 0.011], ["C", "2i", 0.1272, 0.0684, 0.5351], ["C", "2i", 0.167, 0.0614, 0.409], ["C", "2i", 0.2117, 0.1424, 0.6963], ["C", "2i", 0.2101, 0.5095, 0.1063], ["C", "2i", 0.2484, 0.0475, 0.1591], ["C", "2i", 0.2535, 0.1378, 0.5696], ["C", "2i", 0.3309, 0.5986, 0.2478], ["C", "2i", 0.3344, 0.1222, 0.3182], ["C", "2i", 0.3724, 0.1116, 0.1937], ["C", "2i", 0.4189, 0.1988, 0.4766], ["C", "2i", 0.4583, 0.1908, 0.3553], ["H", "2i", 0.0447, 0.3258, 0.9524], ["H", "2i", 0.0212, 0.086, 0.8813], ["H", "2i", 0.1354, 0.6297, 0.9206], ["H", "2i", 0.1411, 0.4066, 0.129], ["H", "2i", 0.1818, 0.754, 0.9912], ["H", "2i", 0.2803, 0.0407, 0.063], ["H", "2i", 0.3092, 0.1952, 0.7226], ["H", "2i", 0.368, 0.4839, 0.0695], ["H", "2i", 0.4121, 0.7645, 0.7143], ["H", "2i", 0.5017, 0.157, 0.1248], ["H", "2i", 0.5166, 0.2501, 0.5039], ["N", "2i", 0.1933, 0.5321, 0.2285], ["S", "2i", 0.1473, 0.5887, 0.6728], ["S", "2i", 0.2762, 0.6033, 0.4046], ["S", "2i", 0.4721, 0.3353, 0.8572]], "relaxed_in": "r²SCAN+rVV10", "starting_structure": "a measured one from the Crystallography Open Database"}, "ground_state": {"method": "r²SCAN+rVV10", "program": "dft", "energy_above_hull_meV_per_atom": 147, "magnetic_order": "none"}, "notes_on_the_results": {"notes": ["Without the coupling, neither edge is a threefold level that lies clear of the other bands, so no split-off energy is given.", "The remaining notes are on the crystal's structure and ground state.", "Its volume ends 5% smaller than in the measured structure from which it began. The calculation leaves out thermal and zero-point expansion.", "In our tests on crystals of molecules, so narrow a gap in r²SCAN+rVV10 was typically 25 to 40% narrower than HSE06's, which may itself be too narrow."]}, "run_times": {"this_property": ["r²SCAN single point, 2 runs (64 atoms): 6 s (18 k-points) and 13 s (60 k-points) on 16 vCPUs (AMD EPYC).", "r²SCAN single point with band energies, 2 runs (64 atoms, 45 k-points): 23 s (bands at 101 k-points) and 31 s (bands at 30 k-points) on 16 vCPUs.", "r²SCAN+SOC single point with band energies (64 atoms, 24 k-points, with a search for the band edges over many further k-points): 20 s on 16 vCPUs (AMD EPYC).", "Together these used 25 vCPU-minutes."]}}